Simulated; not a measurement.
{"formula": "Mg2Pt3O8", "space_group": "C2/m", "property": "point defect", "of": {"defect": "Mg on Pt's site", "site": ["Pt", "2a", 0, 0, 0]}, "method": {"name": "HSE06 supercell at one k-point, with the atoms held where r²SCAN left them after a search in PBEsol, and corrected for its size", "program": "VASP 6.6.1, with our DFT code for the band gap and the permittivities, and pydefect 0.10.1 for the correction"}, "notes": ["This method has missed carriers that trap themselves on low-spin Co in its oxides, so it may miss one on Pt here, and a level near a band edge may in truth be deeper.", "Each charge's spin was chosen at a k-point that splits degenerate levels, and in PBEsol unless another came close there, so a higher one may be the true one. Only the nearest neighbours are listed, so longer bonds may be left out.", "In such a compound of Pt, HSE06's gap may be too wide as well as too narrow, and the levels' depths err with it.", "The remaining notes are on the crystal's structure and ground state.", "In our tests on compounds of Rh, Ir, Pd, Pt or Au with oxygen or a halogen, the gap in r²SCAN was typically 30 to 50% narrower than HSE06's, which may itself be too wide."], "caution": "Some of these results are doubtful; see the notes after them.", "values": {"host_band_gap_eV": 3.04, "stable_charges": null, "transition_levels": [{"charges": "0/-2", "above_valence_band_eV": null, "below_conduction_band_eV": null}]}, "structure": {"cell": {"a": 9.634, "b": 6.03, "c": 5.297, "beta": 100.75}, "sites": [["Mg", "4i", 0.2976, 0, 0.9202], ["Pt", "2a", 0, 0, 0], ["Pt", "4h", 0, 0.2516, 0.5], ["O", "4i", 0.1046, 0, 0.3645], ["O", "4i", 0.3961, 0, 0.6274], ["O", "8j", 0.1224, 0.2276, 0.8574]], "relaxed_in": "r²SCAN", "starting_structure": "a calculated one from the Alexandria database"}, "ground_state": {"method": "r²SCAN", "program": "our DFT code", "energy_above_hull_meV_per_atom": 35, "magnetic_order": "none"}, "notes_on_the_results": {"notes": ["Charges from +2 to −2 were calculated, in a supercell of 78 atoms whose images lie 9.6 Å apart. There, at one mean-value k-point, away from Γ, VASP relaxed 17 defect structures with PBEsol, and then, with r²SCAN, the best at each charge that the defect held. A relaxation stops, often at its first step in the second functional, once it is predicted to gain under 4 meV more in the first or 8 meV in the second, and that gain is counted. One that runs out of steps may have up to 50 meV left. The size correction (after Kumagai and Oba) uses a static permittivity of 7.3 to 10.3 by axis. Of two sites it is on the one that is lowest at a charge of −2, by 0.31 eV in PBEsol. Its other charges were started only there, and on another site its levels may differ.", "VASP then ran HSE06 on three of the defect's structures and on the perfect cell, with the atoms held. Those are the states that were stable in r²SCAN or might become so, and the hybrid hasn't tested any other charge. The valence-band top is the perfect cell's highest level, moved by r²SCAN's step from its k-point to the true top, and the gap of 3.0 eV is HSE06's by our DFT code. These values leave out spin–orbit coupling, which widens the ground state's gap by 0.04 eV.", "As the Fermi level rises through the gap, the defect's charge seems to go from 0 to −2. (0/−2) isn't settled: at a charge of −1, the search for a trapped hole found only one that has at most a quarter of its orbital on any one atom, and whose depth this method can't give. Such a carrier can still be a small polaron that one atom shares with its neighbours. By r²SCAN or r²SCAN+rVV10, with the self-interaction taken out, most that we examined had over two thirds of their orbital on seven atoms. The charge of 0 may not be stable at all, since the state at a charge of −1 may lie lower. No positive state was found to be stable in the gap.", "Counting from the valence-band top, the study from r²SCAN's energies, in the same gap, has (0/−2) unsettled at 0.36 eV. Not all of that study's levels are settled.", "At a charge of −2, it has 6 O at 2.01 to 2.14 Å, where Pt had 6 O at 2.00 to 2.04 Å. At a charge of 0, with two unpaired electrons, it has 6 O at 2.03 to 2.13 Å, where Pt had 6 O at 2.00 to 2.04 Å.", "In HSE06 some of the charge is in a band at a charge of +1, so that state is left out.", "At a charge of 0, HSE06 leaves a force of 0.8 eV/Å, net of any in the perfect cell, on an atom, so that state might gain up to some tenths of an eV by relaxing. At a charge of 0 a carrier has a wide orbital, which in so small a cell gains up to 0.14 eV too much by exchange with itself, so it may be bound that much less.", "These further numbers aren't settled. A state at a charge of +1 isn't counted, since some of the charge is in a band. If it is counted, then by HSE06's own states, at +1, 0 and −2, (+1/0) lies 0.06 eV above the valence-band top, and (0/−2) lies 0.70 eV above the valence-band top. The energy of a hole in a wide orbital depends on the cell. At its one k-point, the perfect crystal's highest filled level lies 0.15 eV below the valence-band top, and the hole gains up to 0.14 eV by exchange with itself.", "The study in r²SCAN has these doubts, which the hybrid hasn't tested. A separate search, for the crystal's doping limits, found this defect lower, with a formation energy at the valence-band top of 2.73 eV at a charge of −1, though perhaps on another site. So a stable charge or a level may be missing or wrong here.", "In r²SCAN another spin lay about as low at a charge of 0. The hybrid wasn't run with that spin, so such a charge may be more stable than it seems here.", "The remaining notes are on the crystal's structure and ground state.", "Another structure of this formula, one built by analogy with a form of Ca₂Pt₃O₈, in space group R-3m, lies 8 meV per atom below the crystal."], "on_the_method": {"known_error": "This sort of defect wasn't checked systematically, but donors' levels deeper than 0.1 eV were 0.3 eV from measured ones on average, and anion vacancies' 0.5 eV."}}, "run_times": {"this_property": ["Our DFT code, r²SCAN single point (13 atoms, 72 k-points): 11 s on 4 vCPUs (Intel Xeon).", "Our DFT code, HSE06 single point with band energies (13 atoms, 75 k-points, bands at 6 k-points): 98 s on 16 vCPUs (Intel Xeon).", "Our DFT code, r²SCAN single point with band energies (13 atoms, 135 k-points, bands at 4 k-points): 14 s on 4 vCPUs (Intel Xeon).", "Our DFT code, r²SCAN DFPT Γ-point phonons, permittivity and Born charges with their ground state (13 atoms, 5×5×5 k-mesh, further k-points of its own for the field's response): 51 s on 16 vCPUs (AMD EPYC).", "pydefect, finite-size charge corrections, 24 runs: 2 to 5 s each on 4 vCPUs, summing to 57 s.", "Its runs, timed or not, include those on the perfect crystal, and the semilocal search for the defect's structures."]}}